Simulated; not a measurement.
{"formula": "K6TcP4", "space_group": "P6_3mc", "property": "electric field gradients and quadrupole couplings", "method": {"name": "r²SCAN+rVV10", "program": "dft", "known_error": "In our tests on 74 crystals, none a known magnet or with a U, 83 quadrupole couplings lay typically 10% from the measured ones, but small ones can be far off, and in four salts with nearly degenerate d orbitals Fe's Mössbauer splittings were mostly 1.6 to 3 times too large."}, "notes": ["The gradients are for atoms at rest. Vzz is the tensor's principal value of largest size. A coupling is the size of eQVzz/h, for the isotope's tabulated quadrupole moment Q (Stone, IAEA, INDC(NDS)-0833, 2021). A site's number counts its element's sites in the structure's order.", "The gradients are those of the magnetic state, whose order, uneven filling of the orbitals or slight distortion can give a site a gradient or an asymmetry that the structure's symmetry forbids. Where it makes a site's atoms differ, the largest is given. An NQR line leaves out the hyperfine field of that order, which would split it.", "The remaining notes are on the crystal's structure and ground state.", "r²SCAN+rVV10 can give a metal moments that are too large, or that the real one lacks, and can choose the wrong order."], "caution": "Some of these results are doubtful; see the notes after them.", "values": {"sites": {"K1": {"Vzz_1e21_V_per_m2": 1.23, "asymmetry": 0.34, "Vzz_axis": "at 85° to its shortest bond (to P)", "isotope": "39K", "quadrupole_coupling_size_MHz": 1.79, "highest_NQR_line_MHz": 0.912}, "K2": {"Vzz_1e21_V_per_m2": -2.56, "asymmetry": 0.26, "Vzz_axis": "at 40° to its shortest bond (to P)", "isotope": "39K", "quadrupole_coupling_size_MHz": 3.74, "highest_NQR_line_MHz": 1.89}, "Tc": {"Vzz_1e21_V_per_m2": -0.52, "asymmetry": 0.0, "isotope": "99Tc", "quadrupole_coupling_size_MHz": 1.64, "highest_NQR_line_MHz": 0.273}, "P1": {"Vzz_1e21_V_per_m2": -0.07, "asymmetry": 0.0}, "P2": {"Vzz_1e21_V_per_m2": 0.57, "asymmetry": 0.93}}}, "structure": {"cell": {"a": 9.973, "c": 7.84}, "sites": [["K", "6c", 0.1442, 0.8558, 0], ["K", "6c", 0.4685, 0.5315, 0.315], ["Tc", "2b", "1/3", "2/3", 0.7064], ["P", "2b", "1/3", "2/3", 0.9959], ["P", "6c", 0.2084, 0.7916, 0.614]], "relaxed_in": "r²SCAN+rVV10", "starting_structure": "a calculated one from the Alexandria database"}, "ground_state": {"method": "r²SCAN+rVV10", "program": "dft", "energy_above_hull_meV_per_atom": 0, "magnetic_order": "ferromagnetic"}, "notes_on_the_results": {"notes": ["At Tc, P1 and P2, a coarser mesh of k-points may change the gradient by up to a quarter, or by 0.04 × 10²¹ V/m² where it is small.", "Where the asymmetry is near 1, Vzz's sign and axis say little.", "The remaining notes are on the crystal's structure and ground state.", "The ground state's Fermi level lies about 0.3 eV above a gap of about 0.5 eV, with 2 electrons between them for every 22 atoms."]}, "run_times": {"this_property": ["r²SCAN+rVV10 single point with electric field gradients, 2 runs (22 atoms, spin-polarised): 54 s (175 k-points) and 3.9 min (392 k-points) on 16 vCPUs."]}}